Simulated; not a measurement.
{"material": "amorphous SiO₂/largely crystalline HfO₂ with an oxide layer of 75% Be and 25% Li", "family": "dipole layers between amorphous silica and largely crystalline hafnia", "design": {"dopant": "Li", "codopant": "Be", "share": 75}, "added_cations_1e14_per_cm2": {"Be": 5.44, "Li": 1.81}, "method": "Learned potentials made this structure. NEP89 quenched the two films, and PET-MAD relaxed them, and then, with every mass set to 25 u, melted the middle of the stack at 5000 K, held it at 3200 K for 4.5 ps, cooled it to 1400 K in 9 ps and then to 100 K, and relaxed it. r²SCAN at 500 eV (PAW, Γ point, dipole correction) then relaxed it for up to 12 steps, towards 0.12 eV/Å. Atoms tagged 0 stayed where the potentials put them, and those tagged 2 moved as one body. The undoped stacks' and crystalline oxides' values were calculated beforehand in the DFT code, with the same PAW files. A threshold shift is the vacuum step of a blank, which is the same stack with a layer of HfO₂, less this stack's.", "check_against_measurements": "This method missed its check: for six elements, differences between mean shifts were 0.32 V off, where 0.25 was allowed and predicting no change gives 0.44. That supports a large change's direction, and not its size. The other quantities are unchecked. No measured shift was compared for Be. No measured shift was compared for Li.", "limits": "There is no silicon channel, gate metal or fixed charge, and the layer was put at the interface by hand. The potentials have no explicit long-range electrostatics. PET-MAD's energies favour large dipoles more than r²SCAN's do, so it probably exaggerates differences between layers. The slab's free faces can set its gap. The melt's height is fixed by an assumed volume for each oxide, which the added thickness mostly repeats.", "note": "This is one small glass. Its step scatters from glass to glass by 0.6 to 1.2 V, depending on the layer, so only the mean of many is a prediction. A state's shares are as the DFT code divides it among the atoms, and another division would give other shares.", "zero_of_the_shifts": "The blank only adds HfO₂ to HfO₂, which should shift nothing, yet its vacuum step lies 0.26 ± 0.05 V from that of the stack with no layer, for an unknown cause. So the zero of these shifts is unsure by about that much, and those from the blank were mostly more negative than the measured ones. This layer's mean shift is negative from the blank and positive from the stack with no layer, so the calculation doesn't show which way it moves a threshold.", "threshold_shift_of_all_cells_V": {"mean": -0.21, "standard_error": 0.079, "cells": 128, "mean_from_the_stack_with_no_layer": 0.055}, "r2SCAN": {"vacuum_step_hafnia_less_silica_eV": -2.78, "slab_gap_eV": 3.261, "highest_filled_state_shares": {"O": 0.95, "Si": 0.04, "Hf": 0.0, "Be": 0.02, "Li": 0.0}, "lowest_empty_state_shares": {"O": 0.39, "Si": 0.0, "Hf": 0.61, "Be": 0.0, "Li": 0.0}, "threshold_shift_V": 1.411, "largest_force_left_eV_per_angstrom": 0.087, "dopants": {"Be": {"effective_coordination_number": 3.2, "oxygen_bond_angstrom": 1.589, "share_of_its_oxygens_on_Si": 0.5, "share_of_its_oxygens_on_Hf": 0.67}, "Li": {"effective_coordination_number": 3.7, "oxygen_bond_angstrom": 2.012, "share_of_its_oxygens_on_Si": 0.75, "share_of_its_oxygens_on_Hf": 0.5}}, "Si_O_Si_bridges": 41, "oxygens_on_one_Si": 14, "O_O_bonds": 0}, "structure_from_the_learned_potentials": {"cell_angstrom": [10.5, 10.5, 28.0], "elements": "O O Si O O O O Si Si O O Si O O O Si O O Si Si Si O O Si O O O Si O O Si Si O O O O O Si Si O O O Si Si O O Si O O Si O O O O O O O O O Si O Si Si O O O O Si Si O O Si Hf O O O Hf Hf O O O Hf O Hf O Hf Hf O O Hf Hf O O O O Hf O O O O Hf Hf O Hf Hf O O O O O O O O O Hf Hf Hf Hf O O O O O Hf O O Hf O O O O Hf O O O Hf Hf O O O Hf O O O O Be O Be O Be O O Li Be Be O Be Li O", "tags": "100010111010110001101101111100110011101101010001000101011110010100001000112212121111212222222122211212122112112211121222122111111112122211221221111111111111111", "positions_angstrom": [[10.073, 1.888, 11.454], [0.514, 7.755, 8.242], [7.578, 5.099, 6.28], [5.448, 2.96, 7.635], [10.193, 9.772, 10.972], [6.96, 9.418, 6.063], [0.769, 8.549, 13.146], [1.104, 2.462, 11.569], [2.875, 0.386, 9.811], [1.35, 4.02, 5.696], [2.548, 8.393, 15.072], [0.034, 3.964, 6.68], [1.859, 1.305, 10.695], [5.577, 8.488, 12.01], [3.249, 5.728, 5.926], [6.077, 6.374, 8.534], [7.47, 6.648, 5.707], [9.675, 6.134, 9.805], [9.582, 0.645, 10.48], [3.808, 7.034, 6.69], [4.652, 1.658, 13.657], [4.229, 2.89, 12.68], [5.039, 7.69, 5.862], [7.271, 2.691, 14.818], [1.131, 3.853, 10.726], [7.993, 0.858, 10.806], [4.44, 0.104, 13.217], [7.092, 4.796, 12.766], [6.71, 7.757, 7.967], [0.316, 5.029, 7.872], [6.85, 0.06, 9.976], [4.778, 9.898, 11.794], [4.504, 6.445, 8.065], [2.979, 3.756, 7.767], [9.297, 10.192, 13.483], [5.612, 0.485, 10.924], [0.638, 6.888, 17.55], [4.164, 3.02, 8.592], [9.316, 6.19, 11.384], [7.843, 10.25, 16.028], [4.05, 3.232, 5.444], [1.853, 6.134, 9.852], [5.555, 2.891, 6.028], [1.297, 9.226, 14.471], [9.461, 0.794, 8.874], [3.743, 1.508, 9.0], [9.966, 0.881, 7.345], [7.138, 8.999, 10.127], [0.534, 10.145, 7.032], [2.902, 4.169, 6.176], [2.411, 9.718, 8.772], [8.603, 4.976, 12.181], [6.595, 4.036, 5.516], [6.44, 3.721, 11.825], [0.008, 2.388, 7.068], [7.157, 4.255, 14.375], [8.327, 7.459, 11.689], [6.271, 6.517, 10.153], [3.443, 9.816, 10.924], [0.559, 6.25, 8.883], [9.084, 4.483, 6.115], [6.792, 7.749, 11.116], [1.488, 8.949, 7.686], [4.483, 3.742, 9.982], [8.576, 0.774, 6.535], [6.12, 1.372, 5.853], [6.996, 5.216, 7.816], [7.029, 0.372, 6.789], [1.578, 5.321, 11.235], [2.605, 8.134, 6.8], [6.599, 0.377, 8.414], [6.583, 7.89, 6.343], [7.289, 5.498, 17.281], [1.395, 0.371, 14.553], [6.524, 5.519, 22.548], [1.605, 0.271, 20.742], [4.122, 3.541, 18.368], [2.716, 9.018, 21.024], [1.439, 5.128, 15.001], [9.382, 3.769, 20.544], [5.3, 1.862, 18.299], [1.779, 5.217, 16.943], [8.661, 4.129, 16.959], [9.576, 3.095, 18.296], [4.081, 2.021, 22.513], [1.753, 8.656, 17.21], [0.129, 0.267, 22.13], [4.135, 0.271, 20.548], [9.33, 2.02, 22.504], [2.719, 2.02, 21.033], [7.966, 5.518, 21.021], [9.328, 5.523, 22.5], [6.525, 9.014, 22.549], [2.862, 1.981, 18.932], [1.272, 2.019, 22.556], [5.38, 0.265, 22.133], [4.132, 3.768, 20.549], [8.253, 7.248, 16.638], [1.551, 2.855, 13.063], [6.851, 3.766, 20.742], [4.345, 6.888, 18.524], [5.379, 7.265, 22.127], [0.276, 9.231, 18.523], [5.38, 3.766, 22.134], [7.967, 2.017, 21.026], [8.298, 5.825, 18.903], [3.215, 7.018, 16.876], [1.602, 3.768, 20.743], [6.07, 7.374, 17.768], [3.185, 8.857, 18.804], [9.379, 7.267, 20.537], [6.852, 0.267, 20.739], [2.984, 5.383, 18.902], [6.342, 6.218, 12.93], [7.094, 1.017, 17.601], [0.127, 3.768, 22.132], [6.649, 8.603, 16.325], [2.716, 5.52, 21.027], [1.271, 5.521, 22.55], [9.383, 0.272, 20.542], [8.289, 9.28, 18.797], [4.13, 7.266, 20.543], [6.524, 2.015, 22.553], [3.943, 0.339, 18.392], [7.862, 2.171, 19.024], [3.343, 3.981, 16.611], [9.594, 0.392, 15.222], [8.763, 2.115, 14.569], [0.243, 9.121, 15.789], [2.693, 0.072, 16.813], [5.375, 7.84, 15.042], [0.127, 7.268, 22.124], [5.634, 10.008, 17.438], [1.598, 7.269, 20.732], [4.082, 9.016, 22.499], [7.966, 9.017, 21.019], [2.888, 4.135, 13.988], [5.541, 5.021, 18.198], [6.85, 7.268, 20.731], [1.273, 9.015, 22.549], [9.42, 7.592, 18.385], [9.331, 9.019, 22.494], [4.08, 5.521, 22.504], [9.569, 1.105, 17.598], [2.698, 5.312, 12.368], [5.033, 3.462, 11.359], [3.629, 1.916, 14.905], [5.306, 6.619, 13.952], [0.811, 3.831, 17.898], [10.144, 9.387, 12.432], [6.796, 2.472, 16.337], [6.255, 1.755, 13.946], [8.451, 1.439, 12.646], [9.64, 10.335, 18.809], [2.607, 0.868, 15.432], [0.335, 6.127, 12.015], [3.753, 7.256, 15.308], [1.179, 6.608, 13.606], [4.047, 5.896, 14.492]]}, "structure_after_r2SCAN": {"cell_angstrom": [10.5, 10.5, 28.0], "elements": "O O Si O O O O Si Si O O Si O O O Si O O Si Si Si O O Si O O O Si O O Si Si O O O O O Si Si O O O Si Si O O Si O O Si O O O O O O O O O Si O Si Si O O O O Si Si O O Si Hf O O O Hf Hf O O O Hf O Hf O Hf Hf O O Hf Hf O O O O Hf O O O O Hf Hf O Hf Hf O O O O O O O O O Hf Hf Hf Hf O O O O O Hf O O Hf O O O O Hf O O O Hf Hf O O O Hf O O O O Be O Be O Be O O Li Be Be O Be Li O", "tags": "100010111010110001101101111100110011101101010001000101011110010100001000112212121111212222222122211212122112112211121222122111111112122211221221111111111111111", "positions_angstrom": [[10.121, 1.825, 11.453], [0.514, 7.755, 8.242], [7.578, 5.099, 6.28], [5.448, 2.96, 7.635], [10.253, 9.718, 10.9], [6.96, 9.418, 6.063], [0.887, 8.464, 13.032], [1.147, 2.403, 11.557], [2.919, 0.354, 9.805], [1.35, 4.02, 5.696], [2.644, 8.26, 14.973], [0.034, 3.964, 6.68], [1.929, 1.235, 10.748], [5.66, 8.437, 11.986], [3.249, 5.728, 5.926], [6.077, 6.374, 8.534], [7.47, 6.648, 5.707], [9.687, 6.128, 9.8], [9.619, 0.599, 10.463], [3.808, 7.034, 6.69], [4.739, 1.561, 13.612], [4.298, 2.801, 12.65], [5.039, 7.69, 5.862], [7.368, 2.579, 14.742], [1.176, 3.781, 10.697], [8.039, 0.8, 10.824], [4.488, 0.014, 13.184], [7.158, 4.708, 12.711], [6.71, 7.757, 7.967], [0.316, 5.029, 7.872], [6.9, 0.035, 9.958], [4.838, 9.829, 11.755], [4.504, 6.445, 8.065], [2.979, 3.756, 7.767], [9.403, 10.075, 13.422], [5.662, 0.442, 10.916], [0.754, 6.73, 17.474], [4.164, 3.02, 8.592], [9.364, 6.135, 11.376], [7.951, 10.102, 15.936], [4.05, 3.232, 5.444], [1.863, 6.103, 9.832], [5.555, 2.891, 6.028], [1.408, 9.118, 14.369], [9.461, 0.794, 8.874], [3.743, 1.508, 9.0], [9.966, 0.881, 7.345], [7.224, 8.976, 10.104], [0.534, 10.145, 7.032], [2.902, 4.169, 6.176], [2.411, 9.718, 8.772], [8.657, 4.897, 12.123], [6.595, 4.036, 5.516], [6.486, 3.646, 11.774], [0.008, 2.388, 7.068], [7.253, 4.145, 14.317], [8.388, 7.414, 11.701], [6.315, 6.496, 10.149], [3.514, 9.748, 10.877], [0.559, 6.25, 8.883], [9.084, 4.483, 6.115], [6.875, 7.726, 11.08], [1.488, 8.949, 7.686], [4.478, 3.736, 9.987], [8.576, 0.774, 6.535], [6.12, 1.372, 5.853], [6.996, 5.216, 7.816], [7.029, 0.372, 6.789], [1.62, 5.252, 11.19], [2.605, 8.134, 6.8], [6.599, 0.377, 8.414], [6.583, 7.89, 6.343], [7.412, 5.336, 17.164], [1.515, 0.259, 14.476], [6.655, 5.33, 22.439], [1.736, 0.082, 20.633], [4.236, 3.376, 18.246], [2.847, 8.828, 20.915], [1.516, 5.04, 14.936], [9.513, 3.58, 20.434], [5.408, 1.695, 18.196], [1.875, 5.066, 16.854], [8.78, 3.959, 16.858], [9.695, 2.931, 18.186], [4.213, 1.832, 22.403], [1.858, 8.502, 17.104], [0.261, 0.078, 22.02], [4.266, 0.082, 20.439], [9.462, 1.831, 22.394], [2.85, 1.831, 20.924], [8.097, 5.329, 20.911], [9.46, 5.334, 22.39], [6.657, 8.824, 22.44], [2.983, 1.81, 18.829], [1.404, 1.83, 22.447], [5.512, 0.076, 22.024], [4.264, 3.578, 20.44], [8.378, 7.078, 16.544], [1.596, 2.794, 13.053], [6.982, 3.577, 20.632], [4.465, 6.712, 18.408], [5.51, 7.076, 22.017], [0.386, 9.071, 18.414], [5.511, 3.578, 22.025], [8.099, 1.828, 20.917], [8.415, 5.639, 18.795], [3.322, 6.877, 16.782], [1.733, 3.58, 20.634], [6.202, 7.211, 17.69], [3.293, 8.685, 18.714], [9.511, 7.078, 20.428], [6.983, 0.078, 20.63], [3.104, 5.211, 18.804], [6.431, 6.128, 12.91], [7.188, 0.871, 17.485], [0.258, 3.579, 22.023], [6.778, 8.451, 16.245], [2.847, 5.331, 20.917], [1.403, 5.332, 22.441], [9.515, 0.083, 20.432], [8.405, 9.104, 18.69], [4.261, 7.077, 20.433], [6.656, 1.826, 22.443], [4.06, 0.163, 18.285], [7.99, 1.986, 18.916], [3.459, 3.856, 16.507], [9.708, 0.279, 15.148], [8.859, 1.998, 14.516], [0.354, 8.988, 15.685], [2.812, -0.094, 16.719], [5.462, 7.734, 14.994], [0.258, 7.079, 22.015], [5.756, 9.839, 17.362], [1.73, 7.08, 20.623], [4.213, 8.827, 22.39], [8.097, 8.828, 20.909], [2.961, 4.047, 13.917], [5.653, 4.86, 18.08], [6.981, 7.078, 20.622], [1.405, 8.826, 22.44], [9.535, 7.419, 18.278], [9.462, 8.83, 22.385], [4.212, 5.332, 22.395], [9.701, 0.934, 17.481], [2.747, 5.232, 12.321], [5.073, 3.403, 11.323], [3.747, 1.788, 14.885], [5.385, 6.531, 13.894], [0.932, 3.649, 17.795], [10.245, 9.293, 12.343], [6.881, 2.35, 16.256], [6.351, 1.651, 13.864], [8.517, 1.335, 12.619], [9.749, 10.16, 18.684], [2.728, 0.725, 15.354], [0.38, 6.033, 12.0], [3.844, 7.147, 15.225], [1.316, 6.526, 13.529], [4.132, 5.806, 14.414]]}, "run_times": ["melt and quench of 2 cells with the learned potential PET-MAD, 64 runs (159 atoms): 2,230 to 5,603 s each on 4 vCPUs (AMD EPYC, Intel Xeon).", "r²SCAN relaxation, 128 runs (159 atoms): 107 to 1,411 s each on 16 vCPUs (AMD EPYC, Intel Xeon).", "HSE06 single point, 4 runs (159 atoms): 487 to 757 s each on 16 vCPUs (AMD EPYC, Intel Xeon)."]}